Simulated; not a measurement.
{"property": "binding of a point defect to a dislocation", "host": "GaSb", "host_structure": "zinc-blende", "dislocation": "90° Shockley partial", "burgers_vector": "1/6⟨112⟩, 2.50 Å long", "line": "⟨110⟩", "glide_plane": "{111}", "core": "Ga core", "form": "glide set, with the double-period reconstruction", "defect": "S in place of Sb", "series": ["Substitutes for Sb, and its vacancy, at the 90° Shockley partial (Ga core; double period) in GaSb, by defect", "S in place of Sb at the dislocations of GaSb, by dislocation"], "definition": "The defect's energy in the perfect crystal less that at its best place found at the core, each over the same cell without it, so that a positive value means attraction. The defect is defined by the atoms added and removed, and may take any shape. The main value has the Fermi level at the middle of each method's own gap, and on each side the charge that HSE06 makes stable there, among those found. The cores' own bands keep their filling.", "cell": "A periodic cell of 576 atoms, 17.3 Å long along the line, has two straight dislocations of opposite sign, joined by a ribbon of intrinsic stacking fault. Each lies 21 Å from the nearest other, and the cell was strained to cancel its mean stress, except along the line. The two cores are chemically unlike, and can carry opposite charges, which shifts each one's electrostatic potential. One dislocation takes the defect.", "method": "Plane-wave PAW DFT in our DFT code, at 0 K, with no vibrations or spin–orbit coupling. Every run has a cutoff of 330 eV (the middle of its fade, and below the program's default for many elements), with our DFT code's larger frozen core for Sb, and Gaussian smearing of 0.01 eV. r²SCAN relaxed the structures, at its own lattice. The values in HSE06 and a dielectric-dependent r²SCAN hybrid (6.4% exact exchange, which is 1/ε∞ in r²SCAN) are single points on those. Each supercell's energy follows our DFT code's search for lower electronic states, magnetic ones included. The reference is a perfect supercell of 576 atoms with the same length along the line. Forces are under 0.02 eV/Å, at the k-point (¼, ¼, ¼). Charged cells have Kumagai and Oba's correction, with r²SCAN's static permittivity (a mean of 16.8), and the two cells are aligned by the potential at the atoms farthest from the cores. A charge counts only where our own test finds its carriers bound to the defect, and not spread through the cell or along a core. A carrier that only a hybrid's own relaxation would trap is missed.", "search": "At the core the learned potential PET-MAD made 64 relaxations, from unlike sites and from random leaps. At each charge of the main search another learned potential relaxed 44 starts. DFT relaxed 12 structures: the lowest of those and some sites picked for their strain or bonding, and at other charges its own lowest and some with a bond opened. The perfect crystal was searched likewise, with 5 in DFT.", "known_errors": "This kind of calculation missed its small check against measurements. In Si, r²SCAN binds neutral O 44% and neutral B 90% more strongly than measured, and neutral Au 53% more weakly, though measurements average over sites. A weaker check of sites, mostly against images of nitride alloys, passed with 9 of 10: in eight cases in GaN, AlN and diamond (four from one experiment) r²SCAN puts the solute on the observed side of the core, as its size alone would, and in GaN it picks the dislocation that gathers more Al, but not the one that gathers more Mg. Binding energies in other hosts, and the charge levels, are unchecked. In 15 repeats, a cell with 1.8 times the atoms changed r²SCAN's binding by 0.025 eV (3%) on average, and by up to 0.08 eV (20%) for a charged dopant in GaAs. In 5, a longer line changed it by 0.016 eV (1%) on average. In 29 random cases, two searches from different seeds, one twice as wide and neither with exchanges of atoms, gave main values within 0.05 eV in 25. For a vacancy and an interstitial in SiC they differed by 0.6 and 0.7 eV (19 and 66%). In 6 cases the energy at some charge differed by over 0.1 eV, so the other charges and the levels are less sure. On 67 bindings in 14 semiconductors, r²SCAN in VASP differed by 0.024 eV (2%) on average, and at most by 0.18 eV (43%), for Cu in InP. That leaves out five in which VASP ended in another spin state, and those in which it gave no value. In 58 tests of r²SCAN, PBEsol and RPBE on small cells, these settings gave forces within 0.5% of those at 600 eV with the default cores.", "doubts": ["A charged defect's binding here includes the electrostatic potential of a charged line, which depends on the distance to the other core, and in a real crystal on its screening.", "Some of these results are doubtful; see the notes after them."], "charge": {"at_the_core": 1, "in_the_perfect_crystal": 1}, "binding_energy_eV": {"r²SCAN": 0.66, "HSE06": 0.69, "dielectric-dependent r²SCAN hybrid": 0.68}, "agreement": "All find attraction. They span 0.03 eV, or 4% of their mean size.", "by_charge": {"+1": {"r²SCAN at the core": "4 Ga at 2.45–2.55 Å, 0.0 μB", "r²SCAN in the perfect crystal": "4 Ga at 2.54–2.55 Å, 0.0 μB", "binding_eV": {"r²SCAN": 0.66, "HSE06": 0.69}}, "0": {"r²SCAN at the core": "probably leaves carriers on the other dislocation", "r²SCAN in the perfect crystal": "leaves electrons in a band"}, "−1": {"r²SCAN at the core": "changes the other dislocation's bonds, probably by passing carriers to it", "r²SCAN in the perfect crystal": "3 Ga at 2.40–2.41 Å, 0.0 μB, and metastable, as freeing carriers to a band gains 0.87 eV"}}, "charge_levels": {"about": "Transitions between the charges that count, in eV above the perfect crystal's valence edge, so with no shallow, hydrogen-like ones. HSE06 has only the charges that r²SCAN makes stable in or near its gap, at the core or in the crystal. The core's are given only within the window in which the clean core stays neutral, as judged by the clean array's bands and by opening a bond to trap two carriers.", "r²SCAN": {"crystal's_gap": 0.42, "in_the_perfect_crystal": "none found", "window": [0.07, 0.37], "at_the_core": "none found", "binding_eV_with_the_Fermi_level_at_the_window's_ends": [0.66, 0.66]}, "HSE06": {"crystal's_gap": 0.78, "in_the_perfect_crystal": "none found", "window": [0.1, 0.68], "at_the_core": "none found", "binding_eV_with_the_Fermi_level_at_the_window's_ends": [0.69, 0.69]}}, "by_place": {"about": "r²SCAN's binding at each unlike place that it relaxed, with the charge +1 there and in the perfect crystal.", "columns": ["x from the core's middle (Å)", "y", "the clean site's volume (% over the crystal's)", "nearest atoms", "binding (eV)"], "rows": [[3.6, 3.0, -3.3, "4 Ga at 2.45–2.55 Å", 0.66], [-3.7, 3.0, -2.3, "4 Ga at 2.47–2.58 Å", 0.65], [-4.6, -0.8, -2.6, "4 Ga at 2.48–2.62 Å", 0.61], [0.8, -0.8, 2.6, "3 Ga at 2.37–2.46 Å", 0.53], [12.4, 9.9, 0.2, "4 Ga at 2.54–2.56 Å", -0.01, "between the dislocations"], [-2.9, -4.3, 6.9, "3 Ga at 2.44–2.46 Å", -0.03]]}, "structures_in_r²SCAN": {"about": "Of the main states. Atoms are given in Å from the guest, with z along the line, and at the core y normal to {111}. The crystal's nearest neighbours are 2.66 Å apart. A Löwdin charge depends on its basis, and suits only a comparison of the two places.", "clean_core": {"period_ang": 8.67, "in_8.67_ang_of_line": {"rings_of_3_4_5_or_7_atoms": {"5": 4, "7": 8}, "atoms_without_their_four_usual_neighbours": {"Ga bonded to 1 Ga and 3 Sb": 4}}, "shortest_and_longest_bonds_ang": {"Ga–Sb": [2.61, 2.79], "Ga–Ga": [2.49, 2.5]}, "least_and_greatest_bond_angle_deg": [91, 135]}, "at_the_core": {"ang_from_the_core's_middle": 4.7, "side": "the extra half-plane's (compressed)", "clean_site's_Voronoi_volume_percent_over_the_crystal's": -3.3, "clean_site's_neighbours": {"Ga": 4}, "electron's_potential_energy_at_the_clean_site_over_the_far_atoms'_eV": 0.39, "nearest_atoms": "4 Ga at 2.45–2.55 Å", "ang_off_its_site": 0.06, "host_atoms_that_moved_over_0.3_bonds": 0, "Lowdin_charge_e": -0.1, "moment_added_to_the_cell_muB": 0.0, "charge_correction_eV": 0.05, "atoms": ["S 0.00 0.00 0.00", "Ga 2.34 0.74 0.00", "Ga -1.15 0.83 2.04", "Ga -1.15 0.70 -2.14", "Ga -0.56 -2.47 0.30", "Ga -2.86 -2.56 1.32", "Sb -3.59 -0.08 1.98", "Sb 0.59 -3.57 -1.94", "Sb -1.14 3.35 -2.16", "Sb 3.55 -0.19 -2.16", "Sb 3.59 -0.19 2.15", "Sb -1.11 3.45 2.12", "Sb 2.53 3.38 0.00", "Sb -0.03 -0.20 4.23", "Sb -3.64 -0.18 -2.26", "Sb 0.91 -3.67 2.19", "Sb -0.04 -0.20 -4.37", "Ga 3.19 -2.84 -2.11"]}, "in_the_perfect_crystal": {"nearest_atoms": "4 Ga at 2.54–2.55 Å", "ang_off_its_site": 0.0, "host_atoms_that_moved_over_0.3_bonds": 0, "Lowdin_charge_e": -0.11, "moment_added_to_the_cell_muB": 0.0, "charge_correction_eV": 0.05, "atoms": ["S 0.00 0.00 0.00", "Ga 2.40 0.85 0.00", "Ga 0.00 -2.54 0.00", "Ga -1.20 0.85 -2.08", "Ga -1.20 0.85 2.09", "Sb -1.22 3.51 -2.13", "Sb -1.22 3.51 2.13", "Sb -3.72 -0.02 -2.13", "Sb -3.72 -0.02 2.13", "Sb 1.25 -3.49 2.16", "Sb -2.49 -3.49 0.00", "Sb 2.46 3.51 0.00", "Sb 3.71 -0.01 2.16", "Sb 1.25 -3.49 -2.16", "Sb 3.71 -0.01 -2.16", "Sb 0.02 -0.01 -4.30", "Sb 0.02 -0.01 4.30"]}}, "notes_on_the_results": {"doubts": ["Our DFT code warned of gap_may_close in HSE06 and the dielectric-dependent r²SCAN hybrid."]}, "run_times": ["r²SCAN relaxation of the host alone in the dipole's cell, with a search for lower electronic states, in our DFT code (576 atoms): 64 s on one H100.", "a search of a defect's sites and shapes, with the learned potential PET-MAD, 2 runs (576 atoms): 202 to 501 s each on 16 vCPUs (AMD EPYC).", "r²SCAN relaxation of the defect in the dipole's cell, with a search for lower electronic states, in our DFT code, 12 runs (576 atoms): 62 to 230 s each on one H100.", "relaxations with a learned potential, and not DFT, 6 runs (576 atoms): 4 to 8 s each on one shared H100.", "HSE06 single point of the defect in the dipole's cell, with a search for lower electronic states, in our DFT code, 2 runs (576 atoms): 143 to 158 s each on one H100.", "HSE06 single point of the host alone in the dipole's cell, with a search for lower electronic states, in our DFT code (576 atoms): 132 s on one H100.", "r²SCAN relaxation of carriers that the clean core traps, in the dipole's cell, with a search for lower electronic states, in our DFT code, 2 runs (576 atoms): 65 to 146 s each on one H100.", "HSE06 single point of carriers that the clean core traps, in the dipole's cell, with a search for lower electronic states, in our DFT code (576 atoms): 147 s on one H100.", "dielectric-dependent r²SCAN hybrid single point of the defect in the dipole's cell, with a search for lower electronic states, in our DFT code (576 atoms): 177 s on one H100.", "dielectric-dependent r²SCAN hybrid single point of the host alone in the dipole's cell, with a search for lower electronic states, in our DFT code (576 atoms): 180 s on one H100.", "r²SCAN relaxation of the host alone in the perfect supercell, with a search for lower electronic states, in our DFT code (576 atoms): 57 s on one H100.", "r²SCAN relaxation of the defect in the perfect supercell, with a search for lower electronic states, in our DFT code, 5 runs (576 atoms): 59 to 178 s each on one H100.", "HSE06 single point of the defect in the perfect supercell, with a search for lower electronic states, in our DFT code (576 atoms): 149 s on one H100.", "HSE06 single point of the host alone in the perfect supercell, with a search for lower electronic states, in our DFT code (576 atoms): 136 s on one H100.", "dielectric-dependent r²SCAN hybrid single point of the defect in the perfect supercell, with a search for lower electronic states, in our DFT code (576 atoms): 172 s on one H100.", "dielectric-dependent r²SCAN hybrid single point of the host alone in the perfect supercell, with a search for lower electronic states, in our DFT code (576 atoms): 161 s on one H100."]}